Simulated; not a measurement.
{"material": "amorphous SiO₂/largely crystalline HfO₂ with an oxide layer of 50% Tb and 50% W", "family": "dipole layers between amorphous silica and largely crystalline hafnia", "design": {"dopant": "W", "codopant": "Tb", "share": 50}, "added_cations_1e14_per_cm2": {"Tb": 3.63, "W": 3.63}, "method": "Learned potentials made this structure. NEP89 quenched the two films, and PET-MAD relaxed them, and then, with every mass set to 25 u, melted the middle of the stack at 5000 K, held it at 3200 K for 4.5 ps, cooled it to 1400 K in 9 ps and then to 100 K, and relaxed it. r²SCAN in our DFT code at 500 eV (PAW, Γ point, dipole correction) then relaxed it for up to 12 steps, towards 0.12 eV/Å. Atoms tagged 0 stayed where the potentials put them, and those tagged 2 moved as one body. The undoped stacks' and crystalline oxides' values were calculated beforehand in our DFT code, with the same PAW files. A threshold shift is the vacuum step of a blank, which is the same stack with a layer of HfO₂, less this stack's. The learned potential is poor for open 4f shells, so it melted Y in place of Tb, and only the DFT relaxation tells the two apart. There Tb is trivalent, with its 4f electrons held in the core, so their levels are left out of the gap.", "check_against_measurements": "This method missed its check: for six elements, differences between mean shifts were 0.32 V off, where 0.25 was allowed and predicting no change gives 0.44. That supports a large change's direction, and not its size. The other quantities are unchecked. No measured shift was compared for Tb. No measured shift was compared for W.", "limits": "There is no silicon channel, gate metal or fixed charge, and the layer was put at the interface by hand. The potentials have no explicit long-range electrostatics. PET-MAD's energies favour large dipoles more than r²SCAN's do, so it probably exaggerates differences between layers. The slab's free faces can set its gap. The melt's height is fixed by an assumed volume for each oxide, which the added thickness mostly repeats.", "note": "This is one small glass. Its step scatters from glass to glass by 0.6 to 1.2 V, depending on the layer, so only the mean of many is a prediction. A state's shares are as our DFT code divides it among the atoms, and another division would give other shares.", "caution": "Some of these results are doubtful; see the notes after them.", "zero_of_the_shifts": "The blank only adds HfO₂ to HfO₂, which should shift nothing, yet its vacuum step lies 0.26 ± 0.05 V from that of the stack with no layer, for an unknown cause. So the zero of these shifts is unsure by about that much, and those from the blank were mostly more negative than the measured ones. This layer's mean shift is negative from the blank and positive from the stack with no layer, so the calculation doesn't show which way it moves a threshold.", "threshold_shift_of_all_cells_V": {"mean": -0.208, "standard_error": 0.063, "cells": 125, "mean_from_the_stack_with_no_layer": 0.048}, "r2SCAN": {"vacuum_step_hafnia_less_silica_eV": -2.127, "slab_gap_eV": 2.826, "highest_filled_state_shares": {"O": 0.95, "Si": 0.0, "Hf": 0.01, "Tb": 0.02, "W": 0.01}, "lowest_empty_state_shares": {"O": 0.4, "Si": 0.0, "Hf": 0.04, "Tb": 0.01, "W": 0.55}, "threshold_shift_V": 0.124, "largest_force_left_eV_per_angstrom": 0.076, "dopants": {"Tb": {"effective_coordination_number": 6.03, "oxygen_bond_angstrom": 2.289, "share_of_its_oxygens_on_Si": 0.29, "share_of_its_oxygens_on_Hf": 0.58}, "W": {"effective_coordination_number": 4.67, "oxygen_bond_angstrom": 1.852, "share_of_its_oxygens_on_Si": 0.33, "share_of_its_oxygens_on_Hf": 0.33}}, "Si_O_Si_bridges": 40, "oxygens_on_one_Si": 16, "O_O_bonds": 0}, "structure_from_the_learned_potentials": {"cell_angstrom": [10.5, 10.5, 31.0], "elements": "O O Si O Si Si Si O O O O Si O O O O O O O Si O Si O Si O Si Si O O Si O Si O O O O O Si O O Si O Si Si O O Si O O O O Si Si O O O Si O Si O O O O O O O O Si O Si Si O Hf O O Hf O Hf O O Hf O Hf O O O O O Hf Hf O O Hf O O O O Hf O O Hf O O O O O O O Hf Hf O O O O Hf O Hf O Hf Hf O O Hf Hf Hf O O Hf O O Hf O Hf O O O O Hf O Hf O O O O O Tb O O Tb O W O O O O W O Tb O O Tb O O W O O W O O O", "tags": "01110001101101101001010101101101101111000100010111111011000110001001110122111111122221211221121121211211112212212122222112221121222221112211212111111111111111111111111111", "positions_angstrom": [[1.367, 3.552, 9.374], [0.341, 5.761, 10.557], [6.754, 5.106, 9.918], [4.863, 3.225, 11.842], [2.68, 0.043, 7.579], [1.785, 3.06, 7.878], [7.221, 2.867, 6.262], [6.006, 0.066, 13.934], [9.63, 7.985, 11.364], [1.906, 1.447, 7.811], [7.117, 9.517, 11.874], [6.578, 9.177, 13.341], [5.672, 4.278, 8.966], [0.916, 6.61, 13.001], [5.646, 7.892, 13.039], [3.459, 10.0, 8.925], [0.626, 3.595, 11.896], [0.466, 3.497, 6.952], [2.461, 7.602, 8.904], [1.126, 3.452, 13.419], [6.526, 1.433, 5.861], [1.576, 0.18, 20.38], [8.234, 2.994, 7.615], [7.65, 0.002, 10.731], [9.153, 5.465, 6.885], [5.027, 7.012, 11.833], [9.027, 9.088, 15.245], [6.089, 9.77, 7.095], [6.815, 1.414, 10.813], [3.292, 0.193, 15.383], [8.081, 5.749, 9.203], [10.396, 9.43, 11.158], [0.317, 4.434, 14.446], [5.876, 3.805, 6.475], [10.137, 8.048, 14.589], [0.985, 9.589, 12.312], [6.02, 6.298, 10.76], [1.275, 4.442, 10.679], [10.291, 7.312, 8.198], [7.688, 7.738, 7.673], [4.943, 3.433, 7.786], [9.249, 0.112, 11.002], [8.811, 6.591, 8.006], [9.366, 3.856, 6.732], [3.839, 0.305, 6.431], [3.954, 8.01, 11.04], [5.399, 0.698, 6.828], [2.834, 4.748, 10.975], [9.098, 5.895, 12.775], [4.021, 1.516, 14.572], [3.727, 9.3, 14.788], [10.24, 6.578, 11.843], [6.439, 2.755, 11.644], [5.242, 8.067, 8.885], [7.245, 3.987, 10.995], [5.027, 5.589, 18.152], [3.756, 8.474, 9.456], [8.5, 3.417, 5.343], [6.584, 8.789, 8.263], [0.679, 1.981, 13.868], [8.223, 5.768, 15.067], [1.533, 9.385, 7.282], [3.312, 3.668, 7.576], [7.314, 9.8, 9.312], [2.735, 3.761, 13.406], [0.505, 9.265, 9.675], [5.182, 1.82, 8.018], [0.362, 1.042, 15.129], [6.869, 2.404, 13.189], [3.734, 4.352, 12.254], [1.046, 8.33, 8.461], [9.552, 0.104, 14.96], [8.414, 9.574, 24.123], [4.916, 0.51, 25.65], [4.541, 6.926, 21.026], [3.126, 2.353, 17.979], [2.478, 6.28, 18.359], [4.887, 0.147, 20.409], [10.399, 0.472, 20.21], [4.848, 9.282, 22.039], [10.169, 7.883, 21.455], [10.161, 5.442, 23.841], [1.409, 4.323, 24.127], [3.164, 0.186, 23.838], [3.162, 5.434, 23.832], [5.215, 2.723, 17.768], [10.164, 0.191, 23.83], [6.685, 1.254, 16.211], [6.473, 7.943, 21.53], [6.663, 6.91, 25.223], [1.411, 0.508, 25.651], [1.427, 3.373, 18.644], [3.321, 2.864, 21.488], [1.409, 2.95, 25.601], [1.683, 0.821, 18.78], [10.357, 6.225, 16.358], [4.908, 2.952, 25.605], [5.244, 5.227, 20.051], [3.161, 2.908, 23.645], [8.183, 1.216, 21.595], [6.766, 2.59, 21.557], [8.41, 5.762, 25.657], [3.453, 4.258, 19.968], [1.864, 1.382, 21.46], [1.57, 6.867, 21.061], [1.513, 4.024, 21.759], [10.162, 8.165, 23.644], [6.662, 8.163, 23.64], [3.035, 8.126, 21.533], [10.163, 6.912, 25.229], [4.913, 5.76, 25.646], [9.705, 8.398, 19.56], [10.164, 2.915, 23.643], [9.389, 6.172, 21.482], [3.164, 6.907, 25.22], [3.163, 8.159, 23.636], [10.164, 1.658, 25.225], [6.664, 0.191, 23.833], [6.664, 1.656, 25.228], [1.582, 5.127, 19.828], [8.334, 3.9, 21.993], [8.414, 0.509, 25.651], [1.413, 9.574, 24.122], [3.163, 1.657, 25.229], [10.483, 1.914, 18.424], [5.025, 4.075, 21.973], [8.412, 8.204, 25.596], [9.512, 7.15, 17.935], [4.912, 8.202, 25.594], [8.415, 2.95, 25.598], [4.912, 4.319, 24.126], [6.664, 5.438, 23.835], [8.413, 4.326, 24.128], [8.902, 8.734, 16.804], [5.02, 1.453, 21.891], [0.326, 1.907, 16.473], [1.415, 8.202, 25.595], [4.914, 9.573, 24.122], [8.348, 8.914, 21.88], [8.562, 4.992, 20.108], [1.415, 5.761, 25.652], [6.934, 6.21, 20.745], [6.658, 2.912, 23.647], [1.271, 9.391, 21.827], [1.643, 0.016, 15.152], [6.587, 5.337, 16.535], [2.281, 6.711, 15.604], [4.824, 6.334, 15.815], [10.151, 2.282, 21.623], [7.676, 8.757, 14.444], [3.343, 5.854, 16.74], [6.766, 3.755, 19.817], [3.11, 4.075, 16.635], [7.909, 6.128, 18.256], [5.786, 3.523, 15.242], [6.916, 2.153, 17.893], [7.812, 3.56, 17.352], [8.301, 10.236, 19.922], [3.518, 0.735, 16.875], [3.835, 1.764, 19.744], [1.879, 8.421, 13.929], [4.356, 5.784, 12.682], [10.301, 5.672, 19.128], [5.836, 1.85, 14.644], [9.571, 3.191, 19.742], [3.0, 9.694, 20.165], [9.904, 6.046, 14.58], [6.469, 1.208, 19.554], [8.552, 1.106, 18.141], [6.325, 9.171, 19.971]]}, "structure_after_r2SCAN": {"cell_angstrom": [10.5, 10.5, 31.0], "elements": "O O Si O Si Si Si O O O O Si O O O O O O O Si O Si O Si O Si Si O O Si O Si O O O O O Si O O Si O Si Si O O Si O O O O Si Si O O O Si O Si O O O O O O O O Si O Si Si O Hf O O Hf O Hf O O Hf O Hf O O O O O Hf Hf O O Hf O O O O Hf O O Hf O O O O O O O Hf Hf O O O O Hf O Hf O Hf Hf O O Hf Hf Hf O O Hf O O Hf O Hf O O O O Hf O Hf O O O O O Tb O O Tb O W O O O O W O Tb O O Tb O O W O O W O O O", "tags": "01110001101101101001010101101101101111000100010111111011000110001001110122111111122221211221121121211211112212212122222112221121222221112211212111111111111111111111111111", "positions_angstrom": [[1.367, 3.552, 9.374], [0.367, 5.768, 10.542], [6.759, 5.09, 9.922], [4.872, 3.178, 11.872], [2.68, 0.043, 7.579], [1.785, 3.06, 7.878], [7.221, 2.867, 6.262], [6.013, 0.013, 13.96], [9.661, 7.959, 11.396], [1.906, 1.447, 7.811], [7.104, 9.469, 11.881], [6.553, 9.118, 13.342], [5.672, 4.278, 8.966], [0.971, 6.531, 12.988], [5.584, 7.868, 13.033], [3.459, 10.0, 8.925], [0.609, 3.589, 11.866], [0.466, 3.497, 6.952], [2.461, 7.602, 8.904], [1.113, 3.382, 13.375], [6.526, 1.433, 5.861], [1.497, 0.167, 20.003], [8.234, 2.994, 7.615], [7.644, -0.03, 10.75], [9.153, 5.465, 6.885], [5.0, 6.972, 11.824], [8.995, 8.961, 15.202], [6.089, 9.77, 7.095], [6.823, 1.387, 10.853], [3.239, 0.177, 15.355], [8.081, 5.749, 9.203], [10.4, 9.41, 11.164], [0.308, 4.334, 14.436], [5.876, 3.805, 6.475], [10.088, 7.907, 14.557], [0.993, 9.576, 12.315], [6.015, 6.278, 10.761], [1.286, 4.442, 10.67], [10.291, 7.312, 8.198], [7.688, 7.738, 7.673], [4.943, 3.433, 7.786], [9.24, 0.075, 11.025], [8.811, 6.591, 8.006], [9.366, 3.856, 6.732], [3.839, 0.305, 6.431], [3.938, 7.985, 11.033], [5.399, 0.698, 6.828], [2.85, 4.709, 10.972], [9.129, 5.846, 12.763], [3.964, 1.437, 14.463], [3.68, 9.258, 14.84], [10.282, 6.549, 11.855], [6.457, 2.733, 11.678], [5.242, 8.067, 8.885], [7.242, 3.969, 11.006], [4.884, 5.479, 18.186], [3.756, 8.474, 9.456], [8.5, 3.417, 5.343], [6.584, 8.789, 8.263], [0.652, 1.896, 13.765], [8.181, 5.573, 15.049], [1.533, 9.385, 7.282], [3.312, 3.668, 7.576], [7.314, 9.8, 9.312], [2.717, 3.694, 13.385], [0.505, 9.265, 9.675], [5.182, 1.82, 8.018], [0.262, 0.96, 15.007], [6.877, 2.386, 13.234], [3.734, 4.302, 12.256], [1.046, 8.33, 8.461], [9.509, -0.047, 14.802], [8.193, 9.237, 24.122], [4.695, 0.172, 25.649], [4.338, 6.662, 21.051], [3.028, 2.363, 17.943], [2.35, 6.136, 18.409], [4.688, -0.09, 20.362], [10.323, 0.249, 19.998], [4.607, 9.032, 21.997], [10.0, 7.637, 21.49], [9.94, 5.105, 23.84], [1.189, 3.986, 24.126], [2.943, -0.151, 23.837], [2.941, 5.096, 23.831], [5.084, 2.725, 17.82], [9.943, -0.146, 23.829], [6.543, 1.236, 16.244], [6.258, 7.703, 21.507], [6.443, 6.572, 25.222], [1.191, 0.171, 25.65], [1.24, 3.284, 18.477], [3.136, 2.611, 21.455], [1.188, 2.613, 25.6], [1.538, 0.778, 18.473], [10.303, 6.117, 16.36], [4.688, 2.614, 25.604], [5.053, 5.017, 20.062], [2.941, 2.57, 23.644], [8.029, 0.948, 21.518], [6.598, 2.318, 21.537], [8.19, 5.424, 25.656], [3.28, 3.963, 19.869], [1.685, 1.116, 21.324], [1.387, 6.616, 21.02], [1.357, 3.745, 21.722], [9.942, 7.827, 23.643], [6.442, 7.826, 23.639], [2.785, 7.922, 21.527], [9.943, 6.575, 25.228], [4.692, 5.423, 25.645], [9.557, 8.188, 19.591], [9.943, 2.578, 23.642], [9.271, 5.887, 21.471], [2.943, 6.569, 25.219], [2.942, 7.822, 23.635], [9.944, 1.321, 25.224], [6.444, -0.147, 23.832], [6.443, 1.319, 25.227], [1.409, 4.934, 19.784], [8.129, 3.624, 21.982], [8.193, 0.171, 25.65], [1.192, 9.236, 24.121], [2.942, 1.319, 25.228], [10.282, 1.851, 18.258], [4.825, 3.796, 21.939], [8.192, 7.866, 25.595], [9.402, 7.014, 17.927], [4.691, 7.864, 25.593], [8.194, 2.613, 25.598], [4.692, 3.981, 24.125], [6.443, 5.1, 23.834], [8.192, 3.988, 24.127], [8.909, 8.652, 16.782], [4.822, 1.184, 21.854], [0.009, 1.85, 16.312], [1.194, 7.865, 25.594], [4.694, 9.235, 24.121], [8.14, 8.644, 21.872], [8.416, 4.798, 20.08], [1.194, 5.424, 25.651], [6.762, 5.979, 20.722], [6.437, 2.574, 23.646], [1.089, 8.961, 22.052], [1.585, 0.007, 15.167], [6.478, 5.249, 16.526], [2.192, 6.703, 15.67], [4.734, 6.33, 15.879], [10.001, 1.999, 21.576], [7.62, 8.619, 14.447], [3.245, 5.81, 16.775], [6.623, 3.506, 19.792], [3.012, 4.044, 16.562], [7.772, 6.05, 18.232], [5.664, 3.464, 15.237], [6.765, 2.098, 17.958], [7.736, 3.467, 17.423], [8.142, 9.99, 19.842], [3.501, 0.789, 16.813], [3.603, 1.496, 19.69], [1.856, 8.37, 13.919], [4.352, 5.736, 12.683], [10.137, 5.478, 19.073], [5.764, 1.797, 14.627], [9.465, 3.026, 19.737], [2.694, 9.487, 20.073], [9.85, 5.915, 14.586], [6.248, 1.0, 19.535], [8.364, 1.008, 18.171], [6.132, 8.938, 19.954]]}, "notes_on_the_results": {"known_limit": "Where our DFT code holds a lanthanide's 4f shell in the core, it uses pslibrary's PAW files with an added f projector. That projector was set by agreement with VASP, so a repeat in VASP isn't wholly independent. "}, "run_times": ["melt and quench of 2 cells with the learned potential PET-MAD, 64 runs (170 atoms): 2,822 to 5,839 s each on 4 vCPUs (AMD EPYC, Intel Xeon).", "r²SCAN relaxation in our DFT code, 128 runs (170 atoms): 163 to 1,241 s each on 16 vCPUs (AMD EPYC, Intel Xeon).", "HSE06 single point in our DFT code, 3 runs (170 atoms): 606 to 1,069 s each on 16 vCPUs (AMD EPYC, Intel Xeon)."]}